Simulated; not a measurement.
{"formula": "V2RhIr3", "space_group": "Cmmm", "property": "Bader charges", "method": {"name": "r²SCAN, with Bader's analysis of the density", "program": "our DFT code", "known_error": "In our tests on over 100 crystals, our DFT code's and VASP's mean charges of an element differed by 0.01 e in the median, and by about 0.3 e at most, in perchlorates, where our DFT code's match a calculation with all the electrons."}, "notes": ["Sites are numbered by element in the order of the structure's list, and are given only where an element's atoms differ by 0.05 e or more.", "A Bader charge is not an oxidation state: in a salt it's usually smaller, and in an alloy it also counts how the atoms share the space.", "Our own script averages the atoms' charges, and gives any maximum of the density on a bond between two like atoms of a non-metal or metalloid to those atoms.", "Electrons between the atoms, as in an electride, count as an atom's unless the density has a maximum there.", "The values leave out spin–orbit coupling.", "The remaining notes are on the crystal's structure and ground state.", "r²SCAN can give a metal moments that are too large, or that the real one lacks, and can choose the wrong order."], "structure": {"cell": {"a": 3.832, "b": 11.553, "c": 3.721}, "sites": [["V", "4i", 0, 0.3386, 0], ["Rh", "2a", 0, 0, 0], ["Ir", "2c", 0.5, 0, 0.5], ["Ir", "4j", 0, 0.1675, 0.5]], "relaxed_in": "r²SCAN", "starting_structure": "a calculated one from the Alexandria database"}, "values": {"mean_charges_e": {"V": 1.3, "Rh": -0.25, "Ir": -0.78}, "charges_of_unlike_sites_e": {"Ir1": -0.63, "Ir2": -0.86}, "mean_basin_volumes_Å3": {"V": 8.9, "Rh": 13.8, "Ir": 16.9}}, "ground_state": {"method": "r²SCAN", "program": "our DFT code", "energy_above_hull_meV_per_atom": 25, "magnetic_order": "ferromagnetic"}, "run_times": {"this_property": ["Our DFT code, r²SCAN single point with Bader charges (6 atoms, 1,080 k-points, spin-polarised): 2.2 min on 4 vCPUs (Intel Xeon)."]}}